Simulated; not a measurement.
{"formula": "La3Al5S12", "space_group": "Ia-3d", "property": "phonon spectrum", "method": {"name": "harmonic phonons by finite displacements in r²SCAN", "program": "The DFT code for the forces and phonopy 4.13 for the interpolation, with our own scripts for the force constants and sums", "known_error": "In our tests of r²SCAN on insulators without moments, the highest optical frequency at Γ, without any longitudinal shift, was typically 1.3% from the measured one (91 crystals) and the entropy at 298 K 1.2% (62), with nine in ten within about 6 and 4%, but one soft polar mode was 30% too low."}, "notes": ["The force constants are from frozen waves at 2 distinct wavevectors, on a superlattice that is at least 15 Å across.", "The LO–TO splitting is from Born charges and ε∞ found by perturbation theory with r²SCAN.", "The sums over the modes are given whether or not the crystal survives to each temperature, and leave out anharmonicity and thermal expansion.", "An instability between the calculated wavevectors could be missed, as could a weak one to a uniform strain.", "The Debye temperature is that of a Debye spectrum with the same mean frequency, and can lie far from the usual one, which rests on the sound waves.", "The dispersion's lines are in the reciprocal axes of the conventional cell, and run from Γ up to the wave that doubles the primitive cell. A point with * is interpolated, which is least sure for the lowest branches, and can make a real mode imaginary. At ζ = 0 the longitudinal modes have their shift for that direction. Only the lowest and the highest modes are listed, and … stands for the rest.", "The remaining notes are on the crystal's structure and ground state.", "The gap in r²SCAN is typically 20 to 30% too narrow, by our tests."], "structure": {"cell": {"a": 15.182}, "sites": [["La", "24c", 0.125, 0, 0.25], ["Al", "16a", 0, 0, 0], ["Al", "24d", 0.375, 0, 0.25], ["S", "96h", 0.0315, 0.0538, 0.6475]], "relaxed_in": "r²SCAN", "starting_structure": "a calculated one from the Open Quantum Materials Database"}, "values": {"has_imaginary_modes": false, "highest_frequency_cm-1": 492, "optical_frequencies_at_gamma_cm-1": [62, 62, 62, 72, 72, 72, 72, 72, 72, 79, 79, 79, 80, 80, 81, 82, 84, 84, 84, 87, 87, 87, 94, 94, 94, 96, 96, 102, 102, 102, 110, 110, 110, 115, 115, 115, 125, 125, 125, 125, 125, 129, 129, 129, 139, 148, 148, 148, 150, 150, 150, 151, 151, 151, 156, 156, 156, 160, 160, 160, 168, 168, 168, 170, 170, 170, 171, 175, 175, 175, 182, 182, 182, 182, 182, 182, 183, 183, 184, 184, 184, 184, 184, 188, 188, 188, 197, 197, 197, 198, 198, 198, 200, 200, 200, 201, 201, 202, 203, 203, 203, 204, 204, 204, 206, 206, 206, 210, 211, 211, 211, 215, 215, 215, 216, 216, 216, 216, 218, 218, 218, 224, 224, 235, 235, 235, 236, 236, 236, 237, 237, 237, 237, 237, 237, 237, 242, 242, 242, 243, 243, 243, 248, 248, 248, 249, 249, 249, 255, 255, 259, 259, 261, 261, 273, 273, 273, 277, 277, 277, 277, 277, 277, 278, 279, 283, 283, 283, 285, 285, 298, 298, 298, 307, 310, 310, 312, 312, 312, 313, 313, 313, 324, 324, 324, 332, 332, 332, 353, 353, 363, 363, 363, 365, 386, 386, 388, 389, 389, 389, 390, 396, 396, 396, 404, 404, 404, 404, 404, 404, 415, 415, 415, 418, 418, 418, 418, 418, 418, 437, 437, 437, 439, 439, 439, 439, 439, 440, 440, 453, 453, 453, 478, 479, 479, 479, 492], "frequencies_at_zone_boundary_cm-1": {"H": [60, 60, 60, 60, 60, 60, 65, 65, 65, 65, 68, 68, 81, 81, 81, 81, 81, 81, 83, 83, 83, 83, 92, 92, 92, 92, 92, 92, 99, 99, 99, 99, 99, 99, 110, 110, 110, 110, 113, 113, 127, 127, 127, 127, 127, 127, 145, 145, 151, 151, 151, 151, 151, 151, 156, 156, 156, 156, 158, 158, 158, 158, 158, 158, 166, 166, 166, 166, 166, 166, 166, 166, 177, 177, 177, 177, 177, 177, 179, 179, 186, 186, 186, 186, 186, 186, 191, 191, 191, 191, 191, 191, 193, 193, 193, 193, 206, 206, 206, 206, 207, 207, 207, 207, 207, 207, 212, 212, 214, 214, 214, 214, 214, 214, 219, 219, 219, 219, 219, 219, 222, 222, 222, 222, 222, 222, 229, 229, 229, 229, 233, 233, 236, 236, 236, 236, 236, 236, 239, 239, 239, 239, 239, 239, 254, 254, 254, 254, 254, 254, 259, 259, 259, 259, 260, 260, 260, 260, 260, 260, 271, 271, 271, 271, 271, 271, 275, 275, 298, 298, 298, 298, 303, 303, 303, 303, 303, 303, 309, 309, 309, 309, 309, 309, 321, 321, 321, 321, 321, 321, 334, 334, 376, 376, 376, 376, 376, 376, 383, 383, 383, 383, 383, 383, 395, 395, 395, 395, 407, 407, 407, 407, 415, 415, 415, 415, 415, 415, 418, 418, 418, 418, 418, 418, 434, 434, 454, 454, 454, 454, 454, 454, 454, 454, 478, 478, 478, 478, 478, 478]}, "dispersion_cm-1": {"(ζ, 0, 0)": {"ζ = 0": [0, 0, 0, 62, 62, 62, 72, 72, 72, 72, 72, 72, 79, 79, 79, 80, 80, 81, 82, 84, 84, 84, 87, 87, 87, 94, 94, 94, 96, 96, 102, 102, 103, "…", 453, 453, 478, 479, 479, 479, 483, 492], "ζ = 1/2*": [35, 35, 60, 62, 63, 65, 65, 69, 69, 69, 70, 76, 76, 78, 78, 80, 80, 81, 81, 81, 84, "…", 477, 478, 478, 479, 481, 486], "ζ = 1": [60, 60, 60, 60, 60, 60, 65, 65, 65, 65, 68, 68, 81, 81, 81, 81, 81, 81, 83, 83, 83, 83, 92, 92, 92, 92, 92, 92, 99, 99, 99, 99, 99, 99, 110, 110, 110, 110, 113, 113, 127, 127, 127, 127, 127, 127, 145, 145, 151, 151, 151, 151, 151, 151, 156, 156, 156, 156, 158, 158, 158, 158, 158, 158, 166, 166, 166, 166, 166, 166, "…", 418, 418, 418, 418, 418, 418, 434, 434, 454, 454, 454, 454, 454, 454, 454, 454, 478, 478, 478, 478, 478, 478]}, "(ζ, ζ, 0)": {"ζ = 0": [0, 0, 0, 62, 62, 62, 72, 72, 72, 72, 72, 72, 79, 79, 79, 80, 80, 81, 82, 84, 84, 84, 87, 87, 87, 94, 94, 94, 96, 96, 102, 102, 103, "…", 453, 453, 478, 479, 479, 479, 483, 492], "ζ = 1/4*": [25, 26, 45, 60, 61, 64, 68, 68, 70, 74, 74, 75, 76, 78, 78, "…", 478, 478, 478, 480, 483, 489], "ζ = 1/2*": [46, 46, 48, 48, 64, 64, 69, 69, 75, 75, 76, 76, 78, 78, 78, 78, 80, 80, 81, 81, 84, 84, 87, 87, 92, 92, 93, 93, 98, 98, "…", 450, 450, 455, 455, 476, 476, 481, 481, 483, 483]}, "(ζ, ζ, ζ)": {"ζ = 0": [0, 0, 0, 62, 62, 62, 72, 72, 72, 72, 72, 72, 79, 79, 79, 80, 80, 81, 82, 84, 84, 84, 87, 87, 87, 94, 94, 94, 96, 96, 102, 102, 103, "…", 453, 453, 478, 479, 479, 479, 483, 492], "ζ = 1/2*": [54, 54, 54, 54, 58, 58, 58, 58, 77, 77, 77, 77, 80, 80, 80, 80, 83, 83, 83, 83, 90, 90, 90, 90, 92, 92, 92, 92, 93, 93, 93, 93, 105, 105, 105, 105, 116, 116, 116, 116, 122, 122, 122, 122, 136, 136, 136, 136, 146, 146, 146, 146, 149, 149, 149, 149, 156, 156, 156, 156, "…", 433, 433, 433, 433, 438, 438, 438, 438, 441, 441, 441, 441, 468, 468, 468, 468, 483, 483, 483, 483], "ζ = 1": [60, 60, 60, 60, 60, 60, 65, 65, 65, 65, 68, 68, 81, 81, 81, 81, 81, 81, 83, 83, 83, 83, 92, 92, 92, 92, 92, 92, 99, 99, 99, 99, 99, 99, 110, 110, 110, 110, 113, 113, 127, 127, 127, 127, 127, 127, 145, 145, 151, 151, 151, 151, 151, 151, 156, 156, 156, 156, 158, 158, 158, 158, 158, 158, 166, 166, 166, 166, 166, 166, "…", 418, 418, 418, 418, 418, 418, 434, 434, 454, 454, 454, 454, 454, 454, 454, 454, 478, 478, 478, 478, 478, 478]}}, "density_of_states": {"bin_width_cm-1": 25, "percent_of_modes": [0, 1, 4, 9, 4, 4, 9, 10, 12, 9, 7, 5, 5, 2, 2, 5, 6, 4, 1, 2]}, "mean_frequency_cm-1": 238, "mean_frequency_by_element_cm-1": {"La": 109, "Al": 299, "S": 246}, "debye_temperature_of_the_mean_frequency_K": 457, "widest_gap_cm-1": 0, "zero_point_energy_meV_per_atom": 44.3, "vibrational_free_energy_meV_per_atom": {"50 K": 44, "100 K": 42, "200 K": 29, "298 K": 6, "600 K": -104, "1000 K": -309}, "vibrational_entropy_J_per_K_mol_atoms": {"50 K": 1.9, "100 K": 7.2, "200 K": 18.0, "298 K": 26.3, "600 K": 42.6, "1000 K": 55.0}, "isochoric_heat_capacity_J_per_K_mol_atoms": {"50 K": 4.3, "100 K": 11.5, "200 K": 19.2, "298 K": 22.0, "600 K": 24.1, "1000 K": 24.6}, "isochoric_specific_heat_at_298_K_J_per_g_K": 0.47, "mean_on_site_force_constant_N_per_m": {"La": 121, "Al": 165, "S": 131}, "rms_displacement_along_one_axis_at_298_K_Å": {"La": 0.087, "Al": 0.087, "S": 0.087}, "rms_displacement_along_one_axis_at_0_K_Å": {"La": 0.037, "Al": 0.052, "S": 0.051}}, "ground_state": {"method": "r²SCAN", "program": "dft", "energy_above_hull_meV_per_atom": 0, "magnetic_order": "none"}, "notes_on_the_results": {"notes": ["The optical frequencies at Γ are without the shift of the longitudinal modes, which takes none above the highest.", "The zone's boundary is listed only where a wave doubles the cell. The softest mode there has 61% of its kinetic energy on La and 31% on S. La moves furthest.", "The spectrum has no gap wider than 6 cm⁻¹."]}, "run_times": {"this_property": ["r²SCAN single point, 19 runs: from 34 s (80 atoms, 16 k-points) to 3.2 min (160 atoms, 2×2×2 k-mesh) on 16 vCPUs (Intel Xeon), summing to 34 min.", "r²SCAN DFPT permittivity and Born charges with their ground state (80 atoms, 2×2×2 k-mesh, further k-points of its own for the field's response): 65 s on 16 vCPUs (Intel Xeon).", "phonopy, phonon spectrum and thermal properties from given force constants (80 atoms): 10 s on 4 vCPUs (AMD EPYC).", "phonopy, phonon density of states from given force constants (80 atoms): 3 s on 4 vCPUs (AMD EPYC).", "phonopy, phonon dispersion from given force constants (80 atoms): 3 s on 4 vCPUs (AMD EPYC).", "Together these used 9.5 vCPU-hours."]}}